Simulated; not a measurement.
{"conductor": "Cu (fcc)", "boundary": "Σ5 (210)[001] symmetric tilt boundary", "disorientation_deg": 36.9, "guest": "Mo", "series": ["The resistance that guests add to the Σ5 (210)[001] symmetric tilt boundary of Cu (fcc)", "The resistance that Mo adds to conductors' grain boundaries"], "method": "Landauer transmission at zero bias between two semi-infinite perfect crystals, from plane-wave PAW DFT in our DFT code, in r²SCAN, PBEsol and LAK (the meta-GGA of Lebeda, Aschebrock and Kümmel), all on one structure. The junction's potential comes from a slab of 61 atoms, with about 15 Å or more of each crystal, k-points that span 38 Å or more, a Gaussian smearing of 0.1 eV and no search for lower electronic states. Each crystal's potential comes from a bulk run of its own. The plane waves fade out smoothly around 450 eV in r²SCAN, 360 eV in PBEsol and 570 eV in LAK. The conductance per area, G, is averaged over the electrons' energies at 300 K, with the atoms at rest, and is summed over 1,075 inequivalent k-points in r²SCAN, which the program refined. With G₁ and G₂ the perfect crystals' ballistic conductances, the specific resistance is 1/G − (1/G₁ + 1/G₂)/2, a formula that takes the arriving electrons' directions to be randomised. 1 fΩ m² is 10⁻¹⁵ Ω m². Those sizes and methods are of the cell with 7.0 guests per nm². The clean boundary has the same cutoffs, in its own repeat.", "structure_found_by": "The clean boundary is flat, ordered and at 0 K. 1,082 trials on interatomic potentials, ranked by the learned potential PET-MAD, proposed its forms. r²SCAN relaxed the best in a periodic bicrystal, whose boundaries are about 12 Å apart, and this is the lowest that ended soundly, or the simplest that ties with it. It was then set between two perfect crystals at r²SCAN's lattice, which were held at the offset of that bicrystal's grains, and r²SCAN relaxed the 19 Å between them again, in a slab with about 7 Å or more of each. At 1.17 guests per nm², a learned potential proposed the guest's sites, r²SCAN relaxed 6 of them, and the lowest sound one was taken. Each denser cell starts from that site in a smaller repeat, with no new search, so it needn't be the lowest form at its coverage, and whether it would form wasn't calculated. Every cell was relaxed as a bicrystal with guests at one of its two boundaries, whose grains could part and slide, and then between perfect crystals as the clean one was. The guests are an ordered array, and not a random one. Their moments are all parallel, and a cell that lost them in its first relaxation goes on without spin. Each spin's own resistance is what it would have alone, so those two don't combine into the total.", "tests": "On 15 ordered grain boundaries in 11 conductors, 25 Å of each crystal in the slab changed the resistance by at most 0.5%. Relaxing a region about 10 Å thicker around each of those boundaries changed its resistance by at most 2%. As a second code, SIESTA with TBtrans repeated 200 of our smaller ordered boundaries in PBEsol, on the same structures and by the same formula. Of those, 95 had a guest, and 183 were drawn at random. It gave no result on 2 more. Our DFT code's whole resistance differed from SIESTA's by a median 1.3%, and by at most 20%. In seven null tests, in which the guest was the host's own atom in a shaken supercell, the resistance came within 1.5% of the clean boundary's, and our margin for a real change is twice that. Without the refined run, what the guests add in the main method moved by a median 0.2% of the clean boundary's resistance, and by at most 3%, in 51 cells of 19 cases. A null test at copper's coherent twin was then 3.6% off, so without that run the margin is 7% at a boundary that reflects under a tenth.", "lab_check": "We found no usable measurement of what a known amount of an impurity adds to a boundary's resistance. On elemental metals' clean boundaries this method missed its lab check, as in earlier studies, since real polycrystals resisted up to several times as much.", "the_dilute_site": {"about": "In r²SCAN, PBEsol and RPBE, on r²SCAN's structures, scaled to each method's lattice, at a fixed length and at 0 K. A negative energy favours the boundary over the guest's lowest site in the bulk. In 20 tests, twice the area moved such an energy by about 0.04 eV on average (3 to 6% of the mean size), and by 0.2 eV at most. The lab check above isn't of these energies.", "sort": "in place of Cu", "distance_from_the_boundary's_plane_A": 0.0, "segregation_energy_eV": {"r²SCAN": -0.39, "PBEsol": -0.36, "RPBE": -0.2}}, "by_coverage": [{"guests_per_nm2": 1.17, "guests'_spacing_along_their_rows_and_between_those_A": [8.8, 9.8], "doubts": ["What a magnetic guest adds has differed up to tenfold between our functionals, and the main one needn't be the best. Outside MoSi2, our only test of such guests is that leaving out the refined run moved six by about 1% of the clean boundary's resistance, or less.", "Some of these results are doubtful; see the notes after them."], "results": {"r²SCAN": {"specific_resistance_fOhm_m2": 0.398, "conductance_per_fOhm_m2": 0.7924, "perfect_crystal's_ballistic_conductance_per_fOhm_m2": 1.16, "percent_of_channels_reflected": 31.5, "specific_resistance_by_spin_fOhm_m2": {"up": 0.804, "down": 0.788}, "program's_estimate_of_the_k_sum's_error_in_the_conductance_percent": 0.9}, "PBEsol": {"specific_resistance_fOhm_m2": 0.472, "conductance_per_fOhm_m2": 0.7498, "perfect_crystal's_ballistic_conductance_per_fOhm_m2": 1.16, "percent_of_channels_reflected": 35.4, "specific_resistance_by_spin_fOhm_m2": {"up": 0.944, "down": 0.944}, "program's_estimate_of_the_k_sum's_error_in_the_conductance_percent": 0.9}, "LDA": {"specific_resistance_fOhm_m2": 0.47, "conductance_per_fOhm_m2": 0.7509, "perfect_crystal's_ballistic_conductance_per_fOhm_m2": 1.16, "percent_of_channels_reflected": 35.3, "specific_resistance_by_spin_fOhm_m2": {"up": 0.94, "down": 0.94}, "program's_estimate_of_the_k_sum's_error_in_the_conductance_percent": 0.9}}, "clean_boundary's_specific_resistance_fOhm_m2": {"r²SCAN": 0.141, "PBEsol": 0.139, "LDA": 0.137}, "added_resistance_fOhm_m2": {"r²SCAN": 0.257, "PBEsol": 0.333, "LDA": 0.334}, "added_as_percent_of_the_clean": {"r²SCAN": 182, "PBEsol": 239, "LDA": 244}, "in_r²SCAN": {"guest's_neighbours_within_1.25_times_its_shortest_bonds_A": {"Cu": [2.64, 2.64, 2.64, 2.64, 2.69, 2.69, 2.69, 2.69, 2.69, 2.69, 2.72, 2.72]}, "widening_over_the_clean_boundary_A": 0.06, "grains'_slide_from_the_start_A": 0.0, "largest_change_in_a_distance_under_3.5_A_from_the_start_A": 0.02, "guest's_Bader_charge_e": 0.62}, "guest's_moment_muB": {"r²SCAN": 1.36, "PBEsol": 0.0, "LDA": 0.0}, "notes_on_the_results": {"doubts": ["The methods' moments on the guest differ by over half."]}}, {"guests_per_nm2": 3.5, "guests'_spacing_along_their_rows_and_between_those_A": [4.4, 6.5], "doubts": ["What a magnetic guest adds has differed up to tenfold between our functionals, and the main one needn't be the best. Outside MoSi2, our only test of such guests is that leaving out the refined run moved six by about 1% of the clean boundary's resistance, or less.", "Some of these results are doubtful; see the notes after them."], "results": {"r²SCAN": {"specific_resistance_fOhm_m2": 0.737, "conductance_per_fOhm_m2": 0.6246, "perfect_crystal's_ballistic_conductance_per_fOhm_m2": 1.16, "percent_of_channels_reflected": 46.0, "specific_resistance_by_spin_fOhm_m2": {"up": 1.49, "down": 1.46}, "program's_estimate_of_the_k_sum's_error_in_the_conductance_percent": 0.8}, "PBEsol": {"specific_resistance_fOhm_m2": 0.771, "conductance_per_fOhm_m2": 0.6125, "perfect_crystal's_ballistic_conductance_per_fOhm_m2": 1.16, "percent_of_channels_reflected": 47.2, "specific_resistance_by_spin_fOhm_m2": {"up": 1.54, "down": 1.54}, "program's_estimate_of_the_k_sum's_error_in_the_conductance_percent": 0.8}, "LDA": {"specific_resistance_fOhm_m2": 0.766, "conductance_per_fOhm_m2": 0.6146, "perfect_crystal's_ballistic_conductance_per_fOhm_m2": 1.16, "percent_of_channels_reflected": 47.1, "specific_resistance_by_spin_fOhm_m2": {"up": 1.53, "down": 1.53}, "program's_estimate_of_the_k_sum's_error_in_the_conductance_percent": 0.8}}, "clean_boundary's_specific_resistance_fOhm_m2": {"r²SCAN": 0.141, "PBEsol": 0.139, "LDA": 0.137}, "added_resistance_fOhm_m2": {"r²SCAN": 0.596, "PBEsol": 0.631, "LDA": 0.629}, "added_as_percent_of_the_clean": {"r²SCAN": 422, "PBEsol": 454, "LDA": 460}, "in_r²SCAN": {"guest's_neighbours_within_1.25_times_its_shortest_bonds_A": {"Cu": [2.62, 2.62, 2.67, 2.67, 2.67, 2.67, 2.7, 2.7, 2.71, 2.71, 2.71, 2.71]}, "widening_over_the_clean_boundary_A": 0.11, "grains'_slide_from_the_start_A": 0.0, "largest_change_in_a_distance_under_3.5_A_from_the_start_A": 0.13, "guest's_Bader_charge_e": 0.64}, "guest's_moment_muB": {"r²SCAN": 0.55, "PBEsol": 0.0, "LDA": 0.0}, "notes_on_the_results": {"doubts": ["The methods' moments on the guest differ by over half."]}}, {"guests_per_nm2": 7.0, "guests'_spacing_along_their_rows_and_between_those_A": [3.6, 4.0], "doubts": ["Some of these results are doubtful; see the notes after them."], "results": {"r²SCAN": {"specific_resistance_fOhm_m2": 1.04, "conductance_per_fOhm_m2": 0.5248, "perfect_crystal's_ballistic_conductance_per_fOhm_m2": 1.16, "percent_of_channels_reflected": 54.7, "program's_estimate_of_the_k_sum's_error_in_the_conductance_percent": 0.6}, "PBEsol": {"specific_resistance_fOhm_m2": 1.03, "conductance_per_fOhm_m2": 0.5282, "perfect_crystal's_ballistic_conductance_per_fOhm_m2": 1.16, "percent_of_channels_reflected": 54.5, "program's_estimate_of_the_k_sum's_error_in_the_conductance_percent": 0.6}, "LAK": {"specific_resistance_fOhm_m2": 1.06, "conductance_per_fOhm_m2": 0.5188, "perfect_crystal's_ballistic_conductance_per_fOhm_m2": 1.15, "percent_of_channels_reflected": 55.1, "program's_estimate_of_the_k_sum's_error_in_the_conductance_percent": 0.6}}, "clean_boundary's_specific_resistance_fOhm_m2": {"r²SCAN": 0.141, "PBEsol": 0.139, "LAK": 0.145}, "added_resistance_fOhm_m2": {"r²SCAN": 0.901, "PBEsol": 0.893, "LAK": 0.916}, "added_as_percent_of_the_clean": {"r²SCAN": 638, "PBEsol": 642, "LAK": 632}, "agreement": "All 3 methods with a value have it raise the resistance, by 632% to 642%.", "in_r²SCAN": {"guest's_neighbours_within_1.25_times_its_shortest_bonds_A": {"Cu": [2.67, 2.67, 2.67, 2.67, 2.67, 2.67, 2.7, 2.7, 2.7, 2.7, 2.77, 2.77]}, "widening_over_the_clean_boundary_A": 0.24, "grains'_slide_from_the_start_A": 0.01, "largest_change_in_a_distance_under_3.5_A_from_the_start_A": 0.17, "guest's_Bader_charge_e": 0.68}, "notes_on_the_results": {"doubts": ["In r²SCAN and PBEsol and LAK this cell or the clean one lacks the second, refined self-consistent run, so their difference is less sure."]}}], "the_boundary": {"about": "In r²SCAN, for the clean boundary in the periodic bicrystal. A bond joins atoms within 3.05 Å. An atom is disturbed if its neighbours lie, as a root mean square, over a tenth of the shortest bond from their places in either grain.", "lattice_constants_A": [3.576, 3.576, 3.576], "energy_J_m2": 0.999, "excess_volume_A3_per_A2": 0.35, "repeat's_area_A2": 14.3, "the_boundary's_plane_is": "a mirror", "disturbed_atoms_per_nm2": 35.0, "net_bonds_missing_per_nm2": 21.0, "shortest_distances_A": {"bicrystal": {"Cu–Cu": 2.27}, "bulk": {"Cu–Cu": 2.53}}}, "structure_at_7.0_guests_per_nm2": {"guest's_place_among_the_atoms_between_counted_from_0": 11, "repeat_in_the_plane_A": [[3.5757, 0.0, 0.0], [-1.7878, 3.9977, 0.0]], "lower_crystal": {"fills_the_heights_below_A": 2.984, "vectors_A": [[-3.5757, 0.0, 0.0], [-1.7878, -3.9977, 0.0], [-1.7878, -1.5991, 0.7995]], "atoms_A": [["Cu", 0.891, 0.786, 5.782]]}, "atoms_between_A": [["Cu", 0.891, 1.587, 3.378], ["Cu", 0.891, 3.986, 4.184], ["Cu", -0.897, 2.389, 4.977], ["Cu", 0.891, 0.788, 5.779], ["Cu", 0.891, 3.185, 6.586], ["Cu", 2.679, 1.583, 7.38], ["Cu", -0.897, 3.982, 8.184], ["Cu", 0.891, 2.384, 8.964], ["Cu", 2.679, 0.767, 9.799], ["Cu", -0.897, 3.199, 10.627], ["Cu", 0.891, 1.631, 11.302], ["Mo", 2.679, 0.033, 12.466], ["Cu", 0.891, 1.631, 13.63], ["Cu", -0.897, 3.199, 14.305], ["Cu", 2.679, 0.767, 15.134], ["Cu", 0.891, 2.384, 15.968], ["Cu", -0.897, 3.982, 16.748], ["Cu", 2.679, 1.583, 17.552], ["Cu", 0.891, 3.185, 18.347], ["Cu", 0.891, 0.788, 19.154], ["Cu", -0.897, 2.389, 19.955], ["Cu", 0.891, 3.986, 20.748], ["Cu", 0.891, 1.587, 21.555]], "upper_crystal": {"fills_the_heights_above_A": 21.949, "vectors_A": [[3.5757, 0.0, 0.0], [1.7878, 3.9977, 0.0], [1.7878, 1.5991, 0.7995]], "atoms_A": [["Cu", 0.891, 0.786, 19.15]]}}, "run_times": ["r²SCAN relaxation between two leads, in our DFT code, 2 runs (41 atoms): 29 to 144 s each on 16 vCPUs (AMD EPYC).", "r²SCAN relaxation of a bicrystal and its third vector, in our DFT code, 2 runs (60 to 180 atoms): 107 to 502 s each on 32 vCPUs (AMD EPYC, Intel Xeon).", "r²SCAN relaxation of a bicrystal and its third vector, in our DFT code (180 atoms): 12 s on one H200.", "r²SCAN relaxation between two leads, in our DFT code, in which at least one calculation stopped for want of memory: 1,971 s on 32 vCPUs (AMD EPYC 9755).", "r²SCAN relaxation between two leads, in our DFT code (246 atoms): 70 s on one H100.", "r²SCAN transmission in our DFT code, 2 runs (122 to 366 atoms): 158 to 726 s each on one H100.", "PBEsol transmission in our DFT code, 2 runs (122 to 366 atoms): 130 to 540 s each on one H100.", "transmission in our DFT code, with no result as it ran out of memory: 123 s on one H100.", "LDA transmission in our DFT code, in which at least one calculation stopped for want of memory: 4 s on 32 vCPUs (Intel Xeon).", "LDA transmission in our DFT code, 2 runs (122 to 366 atoms): 153 to 611 s each on one H100.", "r²SCAN transmission in our DFT code, 2 runs (61 atoms): 501 to 528 s each on 16 vCPUs (AMD EPYC, Intel Xeon).", "PBEsol transmission in our DFT code, 2 runs (61 atoms): 640 to 843 s each on 16 vCPUs (Intel Xeon).", "LDA transmission in our DFT code (61 atoms): 330 s on 16 vCPUs (AMD EPYC).", "r²SCAN relaxation of a bicrystal and its third vector, in our DFT code, 3 runs (30 to 60 atoms): 8 to 129 s each on 16 vCPUs (AMD EPYC).", "r²SCAN relaxation between two leads, in our DFT code (82 atoms): 429 s on 32 vCPUs (Intel Xeon).", "LAK transmission in our DFT code, 2 runs (61 atoms): 407 to 763 s each on 16 vCPUs (AMD EPYC)."]}